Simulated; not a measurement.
{"formula": "Pd7In5", "space_group": "C2/m", "property": "orbital make-up of the electronic states", "method": {"name": "r²SCAN, with Löwdin's projections of the states", "program": "our DFT code", "known_error": "In our tests on 61 crystals, our DFT code and VASP agreed within 0.05 eV on a centre and 1 point on a share nine times in ten, but another choice of orbitals often changes a share by 10 to 60% of itself, and typically moves a centre by 0.1 eV, or by 0.3 for an early metal's d and 0.7 for a metal's p."}, "notes": ["Our DFT code projects the states on free atoms' orbitals, made orthogonal by Löwdin's method, and our own script averages over energy, so counts and shares are approximate.", "A shell's centre is the mean energy of the middle 80% of its filled states, over all its element's atoms, and its marks are the means around their 10% and 90% points. Its count includes its share of the bonds, so a formally empty shell has one too.", "Energies are from the Fermi level, and states are counted down to −12 eV, or −17 for In 5s and In 5p. A shell may have gaps between its marks, so its centre is a mean and needn't be a level. Weight in a distant band can pull a mark far out, and the centre too.", "Densities of states are of both spins, and are converged to about 5%, except beside narrow peaks and in dips. Those at the Fermi level are averaged over about 0.1 eV, so beside a steep edge they take in its tail.", "The rest of the states lies in shells that aren't named, such as most elements' outer s, or in no orbital, as between the atoms. Most metals' empty p shells aren't projected on, so their neighbours' counts and shares take in part of that weight.", "These states are calculated without spin–orbit coupling, which would split In 5p."], "values": {"filled_shells": {"Pd 4d": {"electrons_per_atom": 9.4, "centre_eV": -3.01, "lower_mark_eV": -4.6, "upper_mark_eV": -1.7}, "In 5s": {"electrons_per_atom": 1.1, "centre_eV": -6.22, "lower_mark_eV": -8.3, "upper_mark_eV": -1.8}, "In 5p": {"electrons_per_atom": 2.0, "centre_eV": -3.51, "lower_mark_eV": -6.9, "upper_mark_eV": -0.6}}, "states_at_the_fermi_level_per_eV_per_atom": 0.35, "mean_states_per_eV_per_atom_in_ranges_from_the_fermi_level": {"−1.5 to 0 eV": 0.41, "−0.3 to 0 eV": 0.37, "0 to 0.3 eV": 0.31, "0 to 1.5 eV": 0.33}, "shares_at_the_fermi_level_percent": {"In 5p": 43, "Pd 4d": 37, "In 5s": 10, "the rest": 10}, "states_at_the_fermi_level_per_eV_per_atom_of_its_element": {"Pd 4d": 0.22, "In 5s": 0.085, "In 5p": 0.36}}, "structure": {"cell": {"a": 7.626, "b": 4.602, "c": 12.342, "beta": 100.32}, "sites": [["Pd", "2a", 0, 0, 0], ["Pd", "4i", 0.1803, 0, 0.5832], ["Pd", "4i", 0.253, 0, 0.8351], ["Pd", "4i", 0.4548, 0, 0.2861], ["In", "2d", 0, 0.5, 0.5], ["In", "4i", 0.1153, 0, 0.2939], ["In", "4i", 0.3599, 0, 0.0716]], "relaxed_in": "r²SCAN", "starting_structure": "a calculated one from the Alexandria database"}, "ground_state": {"method": "r²SCAN", "program": "our DFT code", "energy_above_hull_meV_per_atom": 98, "magnetic_order": "none"}, "notes_on_the_results": {"notes": ["Within 1.5 eV of the Fermi level the density of states, per eV and atom and averaged over about 0.1 eV, is highest (0.80) at the lower end of that range. Within 1.5 eV of the Fermi level it is lowest (0.26) at the upper end of that range."]}, "run_times": {"this_property": ["Our DFT code, r²SCAN single point with density of states (12 atoms, 243 k-points, 1,734-point k-mesh for the density of states): 1.8 min on 16 vCPUs (Intel Xeon)."]}}